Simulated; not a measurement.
{"formula": "Ca2PtGaO6", "space_group": "P2_1/c", "property": "relaxed structure and formation energy", "method": {"name": "r²SCAN", "program": "our DFT code", "known_error": "On oxides and halides in our tests, it missed measured formation enthalpies by 0.07 eV per atom and volumes by 1% on average. Its competing phases and elements may have used any of our builds. Put on one zero, their energies agreed within 0.13 meV per atom in nine of ten, but about one magnetic run in fifty ended in another state."}, "notes": ["A learned potential took the relaxation's first steps, and DFT finished it. No distortion of lower symmetry was looked for, except any that an order of spins or orbitals brings, so the crystal may be unstable against one.", "The values with spin–orbit coupling rest on a further run, with no atom moved. All the others leave it out. In our tests on six compounds, our DFT code and VASP differed by 0.01 eV per atom on average in the coupling's effect on the formation energy.", "The hull is built from a list of measured and predicted phases of these elements, in the same method. Most of those were relaxed by a learned potential and then loosely by DFT, which in a few left the potential's cell as it was.", "In our tests the cohesive energies of 22 transition metals missed by 0.4 eV per atom on average, and a compound carries its elements' errors in proportion.", "The states at the Fermi level are averaged over about 0.1 eV.", "A label such as O1 counts that element's sites, in the structure's order.", "The formation energy is relative to fcc Ca, fcc Pt, α-Ga and O₂ molecules.", "Our list of phases has no other structure of this formula, so none was compared."], "values": {"formation_energy_eV_per_atom": -2.051, "energy_above_hull_meV_per_atom": 49, "cohesive_energy_eV_per_atom": 5.02, "band_gap_eV": 0.0, "states_at_fermi_level_per_eV_per_atom": 0.42, "unenhanced_sommerfeld_coefficient_mJ_per_K2_per_mol_of_atoms": 1.0, "density_g_per_cm3": 6.52, "volume_Å3_per_atom": 11.22, "magnetic_order": "none", "formation_energy_with_spin_orbit_eV_per_atom": -2.07, "band_gap_with_spin_orbit_eV": 0.0, "states_at_fermi_level_with_spin_orbit_per_eV_per_atom": 0.48, "dimensions_of_bonding": 3, "is_polar": false, "nearest_neighbours_Å": {"Ga–O": 1.96, "Pt–O": 1.98, "Ca–O": 2.3}, "neighbours": {"Ca": "8 O at 2.30 to 2.67 Å [1 more O at 3.13 Å]", "Pt": "6 O (2 at 1.98, 2 at 1.99 and 2 at 2.00 Å) [PtO₆ octahedron]", "Ga": "6 O (2 at 1.96, 2 at 1.98 and 2 at 1.99 Å) [GaO₆ octahedron]", "O1": "1 Ga at 1.99 Å, 1 Pt at 1.99 Å (Ga–O–Pt 150°) and 3 Ca (1 at 2.32, 1 at 2.56 and 1 at 2.65 Å)", "O2": "1 Ga at 1.98 Å, 1 Pt at 2.00 Å (Ga–O–Pt 150°) and 3 Ca (1 at 2.32, 1 at 2.55 and 1 at 2.67 Å)", "O3": "1 Ga at 1.96 Å, 1 Pt at 1.98 Å (Ga–O–Pt 150°) and 2 Ca at 2.30 and 2.37 Å"}, "shortest_distances_of_other_pairs_Å": {"Ca–Pt": 3.1, "Ca–Ga": 3.1, "Ca–Ca": 3.74, "Pt–Ga": 3.81}, "lowest_mixture_of_other_formulas": [{"formula": "Ca5Pt3O12", "space_group": "P-62m", "share_of_atoms": 0.667, "formation_energy_eV_per_atom": -2.027, "structure_is_from": "our own calculations"}, {"formula": "CaGa4O7", "space_group": "C2/c", "share_of_atoms": 0.2, "formation_energy_eV_per_atom": -2.306, "structure_is_from": "the Materials Project"}, {"formula": "CaGa2O4", "space_group": "Pna2_1", "share_of_atoms": 0.117, "formation_energy_eV_per_atom": -2.459, "structure_is_from": "the Materials Project"}, {"formula": "O2", "space_group": "C2/m", "share_of_atoms": 0.017, "formation_energy_eV_per_atom": -0.028, "structure_is_from": "the Materials Project"}], "energy_above_that_mixture_meV_per_atom": 49}, "structure": {"cell": {"a": 5.36, "b": 5.5, "c": 9.304, "beta": 125.08}, "sites": [["Ca", "4e", 0.2364, 0.056, 0.75], ["Pt", "2a", 0, 0, 0], ["Ga", "2d", 0.5, 0, 0.5], ["O", "4e", 0.1525, 0.2015, 0.4531], ["O", "4e", 0.2526, 0.7041, 0.4517], ["O", "4e", 0.3439, 0.025, 0.2515]], "relaxed_in": "r²SCAN", "before_relaxation": {"source": "a calculated one from the Alexandria database", "space_group": "P2_1/c", "cell": {"a": 5.429, "b": 5.58, "c": 9.421, "beta": 125.06}, "sites": [["Ca", "4e", 0.2361, 0.0576, 0.7501], ["Pt", "2a", 0, 0, 0], ["Ga", "2d", 0.5, 0, 0.5], ["O", "4e", 0.1478, 0.2003, 0.4504], ["O", "4e", 0.2517, 0.7029, 0.4492], ["O", "4e", 0.3486, 0.0287, 0.2516]]}}, "notes_on_the_results": {"notes": ["Through its 8 O, Ca shares faces with 1 Pt and 1 Ga, edges with 4 Ca, 2 Pt and 2 Ga, and corners with 6 Ca, 1 Pt and 1 Ga. Through its 6 O, Pt shares faces with 2 Ca, edges with 4 Ca, and corners with 2 Ca and 6 Ga. Through its 6 O, Ga shares faces with 2 Ca, edges with 4 Ca, and corners with 2 Ca and 6 Pt.", "No lower state came from starting with parallel or opposed spins. The first, coarse run had moments, which died in the relaxation."]}, "run_times": {"relaxation_and_ground_state": ["The learned potential PET-MAD, first guess at the structure, which DFT may not use (20 atoms): 16 s on 4 vCPUs (AMD EPYC).", "Our DFT code, r²SCAN single point, 2 runs (20 atoms): 18 s (36 k-points, spin-polarised) and 18 s (108 k-points, light settings) on 4 vCPUs (AMD EPYC).", "Our DFT code, r²SCAN single point, 10 runs: from 7 s (20 atoms, 144 k-points, light settings) to 34 s (40 atoms, 72 k-points, spin-polarised, light settings) on 16 vCPUs (AMD EPYC), summing to 2.8 min.", "Our DFT code, r²SCAN relaxation, 2 runs (20 atoms, 200 k-points, spin-polarised, 5 steps): 30 to 32 s each on 16 vCPUs (AMD EPYC).", "Our DFT code, r²SCAN single point with band energies (20 atoms, 200 k-points, bands at 260 k-points): 15 s on 16 vCPUs (AMD EPYC).", "Our DFT code, r²SCAN single point with density of states (20 atoms, 96 k-points, 768-point k-mesh for the density of states): 15 s on 16 vCPUs (AMD EPYC).", "Our DFT code, r²SCAN+SOC single point with density of states (20 atoms, 96 k-points, 768-point k-mesh for the density of states): 77 s on 16 vCPUs (AMD EPYC).", "Together these used 93 vCPU-minutes."]}}